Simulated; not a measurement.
{"property": "XPS core-level shifts at a defect", "host": "litharge-type SnO", "formula": "SnO", "space_group": "P4/nmm", "defect": "Na on a site of Sn next to Y on a site of Sn", "symbol": "Na_Sn–Y_Sn(0)", "charge": 0, "series": ["Core-level shifts of Na in litharge-type SnO", "Core-level shifts of Y in litharge-type SnO", "Core-level shifts of the host's atoms around a guest on a site of Sn next to Y on a site of Sn in litharge-type SnO"], "method": "Every value is calculated by DFT, and not measured, in the plane-wave PAW program VASP 6.6.1. The cell has 120 sites, on a lattice from r²SCAN in our DFT code, with one mean-value k-point, a cutoff of 410 eV, a finer grid for the density than usual and the PAW files Na_pv, O, Sn_d and Y_sv. The start is the lowest state of this charge in an earlier search of many sites, shapes and spins, in r²SCAN and HSE06. Its relaxation is in the meta-GGA r²SCAN, as a closed shell. That state's bonds, charges and core levels are used to choose at most three atoms, within 5.5 Å of the defect. On that structure, r²SCAN, the screened hybrid HSE06 and the GGA PBEsol give each one's binding energy as the difference of two total energies (ΔSCF), without and with a whole core hole. Its electron leaves the cell, the valence electrons relax, and the atoms and the other core electrons are held. The hole has no spin, and there is no spin–orbit coupling. Such an energy holds a constant of the PAW file, so only its shift is given, from a reference in the same supercell. Our own code aligns each cell with the perfect one by its far atoms' core levels, and takes out the potential of a charged defect's images, as Kumagai and Oba's point charges (Phys. Rev. B 89, 195205) in the crystal's calculated static permittivity. Bader charges are from critic2, with the smooth valence density summed in the whole density's basins, so they can differ from all-electron ones. The warm-ups start from neutral atoms' density, which in a charged cell draws a harmless warning from VASP's mixer (BRMIX).", "definitions": "A positive shift is to a higher binding energy. It's that between two peaks of one sample, with one Fermi level, in the limit of few defects. A defect that moves the Fermi level also moves all the peaks together, which isn't counted. A charged defect's own potential is counted, with no screening by free carriers or by a nearby defect of the other sign. The initial-state part is from the Kohn–Sham core level in the ground state, and the screening part is the rest, which is negative where the electrons screen the hole better than at the reference. The final state is the one that an SCF with a closed shell reached, and there are no satellites, widths or intensities. Few atoms lie beside a dilute defect, so a shift doesn't show that its peak could be seen. A small v is a vacancy.", "lab_check": "This method missed its lab check, whose mark was a mean miss of 25%. On 36 shifts of a host's atom with one or two known bonds changed, r²SCAN's mean miss was 0.63 eV, or 56% of the measured shifts' mean size (59% in HSE06 and 52% in PBEsol). Of the 34 that were measured at 0.3 eV or more, it gave 33 the right sign and 1 almost no shift, but it gave the smaller shift of Si–H in silicon the wrong sign. All are lines of O, C, Si, Ge or As, so no metal's line was checked, and none was measured at a lone defect in a bulk crystal. They are of the same bond at a surface, at an interface or in a film, where its strain, screening and charge differ. Our shift was too large in 13 of the 14 where our defect was charged (mostly O–H), and too small in 15 of the 22 where it was neutral. On 6 shifts between two forms of a guest, mostly in heavily doped or implanted samples, r²SCAN's mean miss was 2.55 eV (89%), with every sign right. Most of that miss is from two shifts in SiO₂ between forms of opposite charge, which it made about 2.5 times too large.", "known_error": "In our tests in r²SCAN, a cell about twice as large moved 35 shifts at 16 charged defects by a mean 0.02 eV (1.5% of their mean size) and at most 0.08, and 12 shifts at 6 neutral ones by a mean 0.04 eV (6%) and at most 0.15, at a deep defect in silicon. A cutoff of 600 eV with harder PAW files for the light elements moved 20 shifts by a mean 0.01 eV (0.7%). Like atoms' core levels in the perfect cells differ by up to 0.04 eV, and mostly by under 0.01, so a shift of under 0.1 eV means little. Searching 61 defects again, with three times the random moves, found a lower state at 7 of their 183 stable charges (4%).", "lines": [{"line": "Na 1s", "atom": "Na1", "which": "the defect's own Na", "neighbours_in_r²SCAN": "4 O at 2.30 to 2.35 Å", "Bader_charge_in_r²SCAN_e": 0.87, "against": "the line of Na_Sn(-1) in the same crystal", "shift_eV": {"r²SCAN": 0.29, "HSE06": 0.29, "PBEsol": 0.29}, "agreement_between_methods": "The three methods agree on the sign. They span 0.00 eV, or 0% of their mean size.", "parts_in_r²SCAN_eV": {"initial_state": 0.23, "screening": 0.06}, "alignment_and_images_included_in_r²SCAN_eV": 0.11, "reference_sites_in_r²SCAN": [{"neighbours": "4 O at 2.30 to 2.31 Å", "Bader_charge_e": 0.86}]}, {"line": "Y 3d", "atom": "Y2", "which": "the defect's own Y", "neighbours_in_r²SCAN": "4 O at 2.16 to 2.24 Å", "Bader_charge_in_r²SCAN_e": 2.12, "against": "the line of Y_Sn(+1) in the same crystal", "note": "With the hole the lowest empty level lies only 0.20 eV in r²SCAN and 0.15 eV in PBEsol above the highest filled one, at this k-point. So some charge may have fallen towards that hole, or another final state may lie close by, and this shift is less sure. With the hole in the reference the lowest empty level lies only 0.12 eV in r²SCAN and 0.10 eV in PBEsol above the highest filled one, at this k-point. So some charge may have fallen towards that hole, or another final state may lie close by, and this shift is less sure.", "shift_eV": {"r²SCAN": -0.37, "HSE06": -0.37, "PBEsol": -0.35}, "agreement_between_methods": "The three methods agree on the sign. They span 0.02 eV, or 6% of their mean size.", "parts_in_r²SCAN_eV": {"initial_state": -0.43, "screening": 0.06}, "alignment_and_images_included_in_r²SCAN_eV": -0.27, "reference_sites_in_r²SCAN": [{"neighbours": "4 O at 2.20 to 2.21 Å", "Bader_charge_e": 2.12}]}, {"line": "O 1s", "atom": "O3", "which": "the O whose bonds the defect changes most, or one of several such, which is on or near a site of its own, 2.2 Å from the nearest part of the defect", "neighbours_in_r²SCAN": "2 Sn at 2.15 to 2.16 Å, 1 Y at 2.16 Å and 1 Na at 2.34 Å", "Bader_charge_in_r²SCAN_e": -1.36, "against": "the line of O in the perfect crystal", "shift_eV": {"r²SCAN": -0.3, "HSE06": -0.3, "PBEsol": -0.28}, "agreement_between_methods": "The three methods agree on the sign. They span 0.02 eV, or 7% of their mean size.", "parts_in_r²SCAN_eV": {"initial_state": -0.62, "screening": 0.32}, "alignment_and_images_included_in_r²SCAN_eV": -0.16, "reference_sites_in_r²SCAN": [{"neighbours": "4 Sn at 2.23 Å", "Bader_charge_e": -1.32}]}], "structure_in_r²SCAN": {"shape": "One Na lies on a 4-fold site of Sn, with 4 O at 2.30 to 2.35 Å. One Y lies on a 4-fold site of Sn, with 4 O at 2.16 to 2.24 Å. Those two atoms are 3.40 Å apart.", "largest_force_eV_per_Å": 0.02, "triplet_above_the_closed_shell_at_this_structure_and_k_point_eV": 0.89, "nearest_and_most_shifted_atoms": {"columns": "atom, x, y and z (Å from the defect's middle), Bader charge (e), and initial-state shift (eV; Na 1s, O 1s, Sn 3d and Y 3d) from its own site in the perfect crystal, or for one of the defect's own atoms from its reference", "rows": ["Na1 -0.960 -0.937 1.042 +0.87 +0.23", "Y2 0.960 0.938 -1.042 +2.12 -0.43", "O3 -0.975 1.098 -0.107 -1.36 -0.62", "O4 1.103 -0.996 -0.085 -1.36 -0.59", "O5 1.024 2.908 0.007 -1.36 -0.26", "O6 2.924 0.994 0.027 -1.35 -0.25", "O7 -0.963 -2.963 -0.045 -1.33 -0.54", "O8 -3.010 -0.906 -0.005 -1.32 -0.53", "Sn9 -2.849 -2.782 -1.087 +1.33 -0.23", "Sn10 -2.890 0.952 -1.087 +1.32 -0.24", "Sn11 0.923 -2.882 -1.094 +1.32 -0.24", "Sn12 2.863 -0.979 1.147 +1.32 -0.16", "Sn13 -0.957 2.842 1.151 +1.32 -0.18", "Sn14 2.879 2.879 1.190 +1.32 -0.08", "Sn15 -0.991 -4.706 1.178 +1.32 -0.22", "Sn16 2.791 -0.882 -3.802 +1.29 +0.19"]}, "references": {"Na_Sn(-1)": "One Na lies on a 4-fold site of Sn, with 4 O at 2.30 to 2.31 Å.", "Y_Sn(+1)": "One Y lies on a 4-fold site of Sn, with 4 O at 2.20 to 2.21 Å."}, "primitive_cell_Å": ["3.8079 0.0000 0.0000", "0.0000 3.8079 0.0000", "0.0000 0.0000 4.9387"], "supercell_matrix": [[-1, -2, 2], [2, 1, 2], [-2, 3, 0]], "nearest_image_Å": 13}, "run_times": ["r²SCAN relaxation in VASP, with core levels and a triplet's single point, 3 runs (120 atoms): 741 to 1,096 s each on 16 vCPUs (AMD EPYC, Intel Xeon).", "r²SCAN relaxation of the perfect cell in VASP, with core levels (120 atoms): 508 s on 16 vCPUs (AMD EPYC).", "r²SCAN single point in VASP, and its Bader charges in critic2, 4 runs (120 atoms): 383 to 544 s each on 16 vCPUs (AMD EPYC, Intel Xeon).", "r²SCAN single points without a core hole and with each, in VASP, from a semilocal warm-up, 4 runs (120 atoms): 986 to 2,376 s each on 16 vCPUs (AMD EPYC, Intel Xeon).", "HSE06 single point without a core hole, in VASP, from a semilocal warm-up, 4 runs (120 atoms): 1,359 to 1,634 s each on 16 vCPUs (AMD EPYC, Intel Xeon).", "HSE06 single point with a core hole, in VASP, from a semilocal warm-up, 6 runs (120 atoms): 1,265 to 2,850 s each on 16 vCPUs (AMD EPYC, Intel Xeon).", "PBEsol single points without a core hole and with each, in VASP, from a semilocal warm-up, 4 runs (120 atoms): 352 to 927 s each on 16 vCPUs (AMD EPYC, Intel Xeon).", "PBEsol single point without a core hole, in VASP, from a semilocal warm-up (120 atoms): 215 s on 16 vCPUs (AMD EPYC)."]}